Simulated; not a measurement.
{"property": "capture of carriers at a defect's level", "host": "monoclinic HfO₂", "formula": "HfO2", "space_group": "P2_1/c", "defect": "an interstitial N", "symbol": "N_i", "level": "(+1/0)", "method": "Every value is calculated by DFT, and not measured, in our plane-wave PAW DFT code. Each is under its method's name: the screened hybrid HSE06; DD-r²SCAN, which is r²SCAN with a share of 1/ε∞ = 0.22 of unscreened exact exchange; the middle-range hybrid HISS; or plain r²SCAN, whose gap is too narrow. The cell has 144 sites, on r²SCAN's lattice, with one mean-value k-point and smooth cutoffs centred on 510 eV (HSE06 and HISS) and 540 eV (DD-r²SCAN and r²SCAN). Each charge's start came from a search of many sites, shapes and spins in r²SCAN and HSE06, on an earlier build. HSE06 relaxed those starts. To find two states that a downhill path joins, one charge's structure is then given the other charge and relaxed. Each method relaxed both states at those spins, and followed each along the line through the minima, with closed shells kept unpolarised. Lower electronic states were searched for at both minima's structures, and not at the other points. The points take a looser SCF tolerance than the default, which moved a test's energy by under 0.2 meV. Where the carrier leaves its orbital on the defect, the difference of the two curves is extended as a straight line. Levels have Kumagai and Oba's correction (Phys. Rev. B 89, 195205), and count from that method's own band edges. The ions beyond the cell are added, as a second vibration that a point charge displaces, to the relaxation energies, Huang–Rhys factors, light, barriers and cross-sections. Cross-sections follow Alkauskas, Yan and Van de Walle (Phys. Rev. B 90, 075202), on each method's anharmonic curves. All take HSE06's electron–phonon coupling with the bands within 26 meV of the edge, uncorrected for the cell's charge, and a point charge's Sommerfeld factor at HSE06's harmonic mean mass. That analysis is by our own code. There is no spin–orbit coupling, dispersion term, vibrational entropy or narrowing of the gap by vibrations.", "lab_check": {"result": "This kind missed most of the marks that were set before it was compared with measurements. Only its levels passed. The figures are HSE06's, mostly for Si, Ge and GaN, and no gate oxide or silicon nitride was checked.", "levels": "Passed in HSE06 and DD-r²SCAN, and missed in the other two. 55 of 57 were found, and missed by 0.13 eV on average (10% of the gap), and by up to 0.67. DD-r²SCAN's missed by 0.13, HISS's by 0.18 and r²SCAN's by 0.28. Differences within a host missed by 0.14 eV, which is 90% of their mean size, though those over 0.2 eV had the right sign in 93% of pairs. The only three in oxides (Ga₂O₃ and ZnO) were all about 0.4 eV too shallow (34 to 71% of their depth). HSE06's gaps of GaN and AlN are 8% too narrow, and the other hybrids' 5 to 16% too wide. Oxides' gaps may be further off.", "relaxation_energies": "Missed. 20 were too large by 0.17 eV on average (53% of the measured mean), as an offset and not a factor, and the other hybrids' were larger still. In GaN about 0.07 eV of that comes from how the measured ones are defined. Changes within a host were good to 28%, and those over 0.1 eV had the right sign in 96% of pairs. Ten phonon energies were 37% too low, largely as they leave out the ions beyond the cell.", "light": "Missed. All 16 energies were too low, by 0.45 eV on average (17%; DD-r²SCAN's missed by 12% and HISS's by 11%) and by up to 1.3 in ZnO, though changes over 0.2 eV within a host all had the right sign. Ten widths in GaN were within 11% on average, but their order was unreliable.", "cross_sections": "Missed badly. 30 of 44 got a value. The 16 that release under three times their relaxation energy were off by a median factor of 10, and by up to 10⁵. The other 14 were off by a median factor of about 6,000, and by up to 10¹⁰ or more, nearly all too low, as were all 7 at attractive centres.", "barriers": "Missed. The cross-sections' own had a value for only 11, which missed by 0.02 eV on average, or as much as their size. Of the 16 classical barriers on the curves, 8 were under 0.1 eV, and the rest were 0.12 to 2.3 eV. So a high barrier or a small cross-section here doesn't show that the real capture is slow."}, "known_error": "A random sample, of 69 levels of 25 defects, was repeated in HSE06 in a cell about twice as large, at one k-point. In gaps over 2 eV the levels moved by 0.3% of the gap on average, the relaxation energies by 1.5% of their mean and the barriers by 5% of theirs. In narrower gaps those were 1.3%, 7% and 27%, the last mostly in a few cases. Cross-sections typically moved under twofold, but at worst by over 10⁵ (in Ge). By the later, fuller set of those repeats, about one in nine distances between the minima, and one in seven Huang–Rhys factors, moved by 10% or more. Searching 26 crossings in all coordinates changed their barriers by about 20% of their mean, and lowered 5 by over 0.1 eV. In a small cell, VASP's HSE06 repeated 172 sums of the two relaxation energies to 0.3% of their mean in the wider gaps, and to 0.5% in the narrower. In one more it ended in another electronic state, and was 55% higher. A barrier that rests on an extended curve is rough. Searching 61 defects again, with three times the random moves, found a lower state at 7 of their 183 stable charges (4%).", "definitions": "Q is the mass-weighted distance along the straight line from the higher charge's minimum (x = 0) to the lower's (x = 1). A charge's relaxation energy is its energy at the other's structure above its own minimum. Its phonon energy is from the cell's curvature along Q about that minimum, and its Huang–Rhys factor counts the phonons in its relaxation. A barrier on the curves is the least classical energy at which the two states meet, with the carrier at its band's edge. Tunnelling or a crossing off the line can make a real activation energy far lower, and a repulsive centre's field adds to it. Marcus's is (released − λ)²/4λ, for the mean relaxation energy λ, where the two are within twofold. A capture is inverted if it releases more than the final charge's relaxation energy. Light's energies are vertical ones, between the level and that band's edge. They're given where they lie in the gap and both charges keep the carrier on the defect, and don't show that it glows. A width is at half height, for a Gaussian. It takes one vibration along the line for all those in the cell, and so is narrower than they would give wherever soft and stiff ones both take part. A cross-section is for direct capture by many phonons alone, into one final structure, and is the coefficient over √(3kT/m), with the density-of-states mass. It leaves out capture through excited or hydrogen-like states, other vibrations, Auger capture and light, so a real one can be far larger. The carrier is taken to be in its band, though many oxides trap holes by themselves. A host's atom between the sites, with an empty site beside it, has sometimes just swung aside by about 1 Å, with its bonds whole. A small v is a vacancy.", "notes_with_values_in_HSE06_unless_they_name_another_method": ["In this host HSE06 traps a hole with no defect, about 0.11 eV from its band's edge. So a defect binds one only by as much as its level is deeper than that.", "Some of these results are doubtful; see the notes after them."], "band_gap_eV": {"HSE06": 5.72, "DD-r²SCAN": 6.58, "HISS": 6.58, "r²SCAN": 4.59}, "level_above_valence_band_eV": {"HSE06": 5.55, "DD-r²SCAN": 6.07, "HISS": 6.32, "r²SCAN": 1.88}, "distance_between_the_minima_u½Å": {"HSE06": 2.14, "DD-r²SCAN": 2.31, "HISS": 2.31, "r²SCAN": 4.79}, "longest_move_of_an_atom_Å": {"HSE06": 0.19, "DD-r²SCAN": 0.2, "HISS": 0.19, "r²SCAN": 0.64}, "part_of_each_relaxation_energy_from_ions_beyond_the_cell_eV": 0.28, "states": [{"charge": 1, "net_spin_μB": 0, "structure_in_HSE06": "One N lies between the sites, with 2 O at 1.44 to 1.48 Å and 2 Hf at 2.15 to 2.45 Å.", "relaxation_energy_eV": {"HSE06": 0.95, "DD-r²SCAN": 1.07, "HISS": 1.09, "r²SCAN": 1.53}, "phonon_energy_meV": {"HSE06": 35, "DD-r²SCAN": 35, "HISS": 35, "r²SCAN": 41}, "Huang_Rhys_factor": {"HSE06": 23.0, "DD-r²SCAN": 26.0, "HISS": 26.0, "r²SCAN": 34.0}}, {"charge": 0, "net_spin_μB": 1, "structure_in_HSE06": "One N lies between the sites, with 2 O at 1.44 to 1.48 Å and 2 Hf at 2.14 to 2.45 Å.", "relaxation_is_a_rough_one_from_an_extended_curve_in": "HSE06, DD-r²SCAN, HISS and r²SCAN", "relaxation_energy_eV": {"HSE06": 0.66, "DD-r²SCAN": 0.79, "HISS": 0.82, "r²SCAN": 3.52}, "phonon_energy_meV": {"HSE06": 29, "DD-r²SCAN": 31, "HISS": 32, "r²SCAN": 31}, "Huang_Rhys_factor": {"HSE06": 16.0, "DD-r²SCAN": 20.0, "HISS": 21.0, "r²SCAN": 110.0}}], "electron_capture": {"reaction": "N_i(+1) + e⁻ → N_i(0)", "centre": "attractive", "energy_released_eV": {"HSE06": 0.17, "DD-r²SCAN": 0.51, "HISS": 0.25, "r²SCAN": 2.7}, "barrier_rests_on_an_extended_curve_in": "HSE06, DD-r²SCAN, HISS and r²SCAN", "barrier_on_the_curves_eV": {"DD-r²SCAN": 0.03, "r²SCAN": 0.06}, "Marcus's_barrier_eV": {"HSE06": 0.12, "DD-r²SCAN": 0.05, "HISS": 0.13}, "absorbed_light_that_frees_the_carrier_eV": {"HSE06": 1.13, "DD-r²SCAN": 1.58, "HISS": 1.35, "r²SCAN": 4.23}, "doubts_on_the_cross_section": "A value over 2.7e-14 cm² passes what s-wave scattering allows at 300 K, so it only shows that the capture is very fast.", "direct_multiphonon_cross_section_at_300_K_cm²": {"HSE06": 4.9e-14, "DD-r²SCAN": 7.2e-13, "HISS": 3.2e-14}, "its_range_among_the_hybrids_in_decades": 1.4, "in_HSE06": {"coupling_eV_per_u½Å": 0.11, "coupling_taken_at": "N_i(0)", "Sommerfeld_factor_at_300_K": 10.0, "coefficient_at_300_K_cm³_per_s": 4.5e-07, "cross_section_cm²": {"150 K": 3.4e-14, "450 K": 6.2e-14}, "its_activation_energy_near_300_K_eV": 0.02}}, "hole_capture": {"reaction": "N_i(0) + h⁺ → N_i(+1)", "centre": "neutral", "energy_released_eV": {"HSE06": 5.55, "DD-r²SCAN": 6.07, "HISS": 6.32, "r²SCAN": 1.88}, "barrier_on_the_curves_eV": {"HSE06": "over 2.5", "DD-r²SCAN": "over 2.5", "HISS": "over 2.5", "r²SCAN": 0.06}, "Marcus's_barrier_eV": {"HSE06": "over 2.5", "DD-r²SCAN": "over 2.5", "HISS": "over 2.5"}, "emitted_light_eV": {"HSE06": 4.59, "DD-r²SCAN": 5.0, "HISS": 5.23, "r²SCAN": 0.35}, "its_width_at_0_K_eV": {"HSE06": 0.54, "DD-r²SCAN": 0.55, "HISS": 0.56}, "doubts_on_the_cross_section": "In HSE06 the capture releases over three times its relaxation energy, where one vibration gives far too little, and other routes usually take over.", "direct_multiphonon_cross_section_at_300_K_cm²": {"HSE06": "under 1e-24", "DD-r²SCAN": "under 1e-24", "HISS": "under 1e-24"}, "in_HSE06": {"coupling_eV_per_u½Å": 0.0049, "coupling_taken_at": "N_i(0)", "Sommerfeld_factor_at_300_K": 1.0}}, "agreement_between_methods": {"the_level_lies": {"in the gap's upper half": "HSE06, DD-r²SCAN and HISS", "in the gap's lower half": "r²SCAN"}, "the_lower_barrier_on_the_curves_is": {"the electron's": "HSE06, DD-r²SCAN and HISS", "neither, within 0.05 eV or both too high": "r²SCAN"}, "the_electron's_capture_is": {"not inverted": "HSE06, DD-r²SCAN, HISS and r²SCAN"}, "the_hole's_capture_is": {"inverted": "HSE06, DD-r²SCAN, HISS and r²SCAN"}, "range_of_λ_among_the_hybrids_as_percent_of_its_mean": 17}, "atoms_in_HSE06": {"orbital_that_takes_the_carrier": "By Löwdin's projections at x = 0.5 and one k-point, which can make like atoms differ, it has 26% on Hf3 (mostly d), 14% on Hf7 (mostly d) and 10% on Hf5 (mostly d), and 31% on the half of the atoms that is furthest from the defect.", "bonds_and_near_distances_that_change_most_Å_from_+1_to_0": ["Hf4–O8 2.273 → 2.132", "Hf3–Hf7 3.34 → 3.20", "O6–Hf3 2.141 → 2.214", "Hf3–O8 2.080 → 2.137", "Hf7–O9 2.019 → 2.065", "Hf7–O10 2.048 → 2.092", "Hf6–O7 2.070 → 2.027"], "columns": "atom | place at x = 0, in Å from the defect's middle | move to x = 1, in Å | moments at x = 0 and 1, in μB | Bader charges likewise", "nearest_atoms": ["N1 | 0.00 0.00 0.00 | -0.01 0.02 0.00 | 0.00 0.00 | -0.17 -0.18", "O1 | 0.24 1.35 -0.44 | -0.01 0.02 0.00 | 0.00 0.01 | -0.95 -0.94", "O2 | -0.19 -0.82 -1.21 | -0.01 0.01 0.00 | 0.00 0.00 | -0.99 -0.99", "Hf1 | 1.81 -0.04 -1.15 | -0.01 0.01 0.00 | 0.00 0.00 | 2.70 2.69", "O3 | 0.00 0.84 2.29 | 0.00 -0.01 0.00 | 0.00 0.00 | -1.34 -1.34", "Hf2 | -1.59 -0.36 1.83 | 0.00 0.00 -0.01 | 0.00 0.00 | 2.77 2.77", "O4 | -0.58 -2.06 1.26 | 0.00 0.00 -0.01 | 0.00 0.00 | -1.34 -1.35", "O5 | -2.40 1.13 0.49 | -0.02 -0.02 0.01 | 0.00 0.01 | -1.40 -1.40", "O6 | -1.94 1.18 -2.13 | -0.01 0.01 -0.01 | 0.00 0.01 | -1.40 -1.41", "Hf3 | -1.40 2.69 -0.72 | -0.03 0.07 0.04 | 0.00 0.29 | 2.76 2.54", "O7 | -0.07 4.05 -1.45 | 0.07 -0.02 -0.06 | 0.00 0.03 | -1.36 -1.37", "Hf4 | -3.93 2.19 1.49 | 0.00 0.00 0.01 | 0.00 0.03 | 2.77 2.76", "O8 | -2.87 3.78 0.27 | -0.16 -0.05 0.08 | 0.00 0.05 | -1.40 -1.45", "Hf5 | -1.70 4.79 1.90 | -0.02 0.00 -0.04 | 0.00 0.12 | 2.78 2.70", "Hf6 | 1.63 5.21 -1.15 | 0.00 -0.01 -0.02 | 0.00 0.03 | 2.78 2.76", "O9 | -4.65 6.75 -0.44 | 0.01 -0.01 0.01 | 0.00 0.00 | -1.36 -1.36", "Hf7 | -3.50 5.25 -1.15 | 0.07 -0.04 0.02 | 0.00 0.19 | 2.77 2.65", "O10 | -5.21 4.15 -1.41 | 0.01 -0.02 0.00 | 0.00 0.00 | -1.36 -1.36"]}, "curves_in_HSE06": {"columns": "x | Q in u½Å | the cell's energy in eV above its own minimum, of N_i(+1) | of N_i(0). Brackets mark a point that the curve leaves out, as one charge's electrons are changing their state there or before it, and a dash one that wasn't obtained.", "points": ["-2.03 | -4.34 | 2.598 | (2.647)", "-1.48 | -3.17 | 1.397 | (1.481)", "-0.96 | -2.06 | 0.596 | (0.709)", "-0.46 | -0.98 | 0.137 | (0.271)", "0.00 | 0.00 | 0.000 | (0.132)", "0.25 | 0.53 | 0.041 | (0.125)", "0.50 | 1.07 | 0.166 | 0.084", "0.75 | 1.60 | 0.375 | 0.026", "1.00 | 2.14 | 0.670 | 0.000", "1.60 | 3.42 | 1.741 | 0.200", "2.02 | 4.32 | 2.802 | 0.620", "2.50 | 5.33 | 4.316 | 1.413", "2.99 | 6.38 | 6.222 | 2.611"]}, "host_crystal": {"primitive_cell_Å": ["5.1136 0.0000 -0.0068", "0.0000 5.1816 0.0000", "-0.8647 0.0000 5.2237"], "supercell_matrix": [[-1, 2, -1], [1, 2, 1], [2, -1, -1]], "nearest_image_Å": 12.4, "means_over_directions_in_r²SCAN": {"optical_permittivity": 4.55, "static_permittivity": 17.6, "mean_longitudinal_optical_phonon_meV": 83}, "masses_of_one_band_and_valley_in_HSE06": {"electron": {"density_of_states": 1.6, "harmonic_mean": 1.3}, "hole": {"density_of_states": 3.1, "harmonic_mean": 2.7}}}, "notes_on_the_results": {"notes_with_values_in_HSE06_unless_they_name_another_method": ["This N_i(0) lies 3.02 eV above the lowest that was found at that charge, and so is metastable. The level between the two charges' lowest states is at 2.53 eV from the valence band's edge.", "In HSE06, DD-r²SCAN and HISS part of the carrier's orbital lies far from the defect's middle, so its values may depend on the cell's size.", "In DD-r²SCAN and HISS the carrier changes its orbital on the defect between the minima. The curves keep to one orbital, so barriers beyond that change are less sure.", "In r²SCAN an atom ended over 0.25 Å from its start, so the values are for another structure than HSE06's.", "In r²SCAN an atom moves by over 0.6 Å, so one straight vibration describes the change only roughly."]}, "run_times": ["HSE06 relaxation and search for lower electronic states in our DFT code, 4 runs (145 atoms): 35 to 45 s each on one H200.", "HSE06 in our DFT code: both charges' relaxations, the points of both curves, and the searches for lower electronic states (145 atoms): 213 s on one H200.", "HSE06 relaxation of the perfect supercell, and band edges in the primitive cell, in our DFT code (144 atoms): 19 s on one H200.", "HSE06 electron–phonon couplings with the band edges in our DFT code (145 atoms): 112 s on one H200.", "DD-r²SCAN in our DFT code: both charges' relaxations, the points of both curves, and the searches for lower electronic states (145 atoms): 265 s on one H200.", "DD-r²SCAN relaxation of the perfect supercell, and band edges in the primitive cell, in our DFT code (144 atoms): 17 s on one H200.", "HISS in our DFT code: both charges' relaxations, the points of both curves, and the searches for lower electronic states (145 atoms): 349 s on one H200.", "HISS relaxation of the perfect supercell, and band edges in the primitive cell, in our DFT code (144 atoms): 49 s on one H200.", "r²SCAN in our DFT code: both charges' relaxations, the points of both curves, and the searches for lower electronic states (145 atoms): 1,286 s on 32 vCPUs (AMD EPYC).", "r²SCAN relaxation of the perfect supercell, and band edges in the primitive cell, in our DFT code (144 atoms): 20 s on 32 vCPUs (AMD EPYC)."]}